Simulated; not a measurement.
{"formula": "CuInHfSe2S", "space_group": "Cmcm", "property": "dielectric response", "method": {"name": "r²SCAN perturbation theory, at 0 K", "program": "dft", "known_error": "In our tests against measurements, in r²SCAN, electronic permittivities over 5, in transition metals' compounds, were typically 16% too high (12 crystals), and static ones over 40 were from 6 to 130% too high, the largest worst (8, mostly measured at room temperature)."}, "notes": ["In our tests on crystals that have gaps under 1.5 eV and no Pb or Bi, the electronic permittivity was up to 40% off.", "Our six compounds of Cu had electronic permittivities 15 to 38% too high.", "The indices and the reflectance, at normal incidence, hold well below the gap and above the vibrations, and the polarisability is by Clausius and Mossotti's relation. A single permittivity is a mean over directions, and the single index and the reflectance follow from the mean electronic permittivity. The principal indices are listed lowest first, and the birefringence is their spread.", "Tensors have x along a and y in the plane of a and b, and a Born tensor is that of the atom at its site's listed position, with a row for each direction of the field.", "The listed frequencies are harmonic, at Γ and transverse, with each degenerate set given once. Stability away from Γ wasn't calculated.", "The values leave out spin–orbit coupling.", "The remaining notes are on the crystal's structure and ground state.", "r²SCAN puts Cu's and Ag's filled d levels too high, so such a compound's gap is typically 0.6 to 1.1 eV too narrow, and can close."], "caution": "Some of these results are doubtful; see the notes after them.", "values": {"static_permittivity": 52.9, "electronic_permittivity": 12.0, "ionic_permittivity": 41.0, "refractive_index": 3.46, "principal_refractive_indices": [3.288, 3.507, 3.571], "birefringence": 0.284, "reflectance_below_the_gap": 0.304, "electronic_polarisability_Å3_per_formula_unit": 25.1, "static_permittivity_tensor": [[61.5, 0, 0], [0, 42.2, 0], [0, 0, 55.1]], "electronic_permittivity_tensor": [[12.3, 0, 0], [0, 10.8, 0], [0, 0, 12.8]], "born_charges_e": [{"site": "Cu", "mean": 0.17, "tensor": [[0.09, 0, 0], [0, 0.44, 0], [0, 0, -0.03]]}, {"site": "In", "mean": 2.74, "tensor": [[2.11, 0, 0], [0, 3.53, 0], [0, 0, 2.56]]}, {"site": "Hf", "mean": 5.97, "tensor": [[7.28, 0, 0], [0, 3.51, 0.26], [0, 0.01, 7.11]]}, {"site": "Se", "mean": -2.98, "tensor": [[-3.95, 0, 0], [0, -2.75, 0.22], [0, 0.63, -2.25]]}, {"site": "S", "mean": -2.91, "tensor": [[-1.59, 0, 0], [0, -1.99, 0], [0, 0, -5.16]]}], "infrared_active_frequencies_cm-1": [26, 32, 51, 59, 71, 73, 94, 97, 124, 162, 177, 200, 203, 245, 254, 258], "permittivity_that_each_adds": [6.81, 1.08, 9.6, 3.27, 0.37, 7.11, 0.05, 9.1, 0.01, 1.25, 0.27, 0.4, 0.32, 1.02, 0.21, 0.11], "other_optical_frequencies_cm-1": [24, 44, 49, 57, 75, 78, 93, 95, 136, 137, 157, 166, 199, 207, 253, 255, 322], "highest_polar_longitudinal_frequency_cm-1": 288}, "structure": {"cell": {"a": 3.787, "b": 14.353, "c": 9.839}, "sites": [["Cu", "4c", 0, 0.4644, 0.25], ["In", "4c", 0, 0.7316, 0.25], ["Hf", "4a", 0, 0, 0], ["Se", "8f", 0, 0.3706, 0.0474], ["S", "4c", 0, 0.0574, 0.25]], "relaxed_in": "r²SCAN", "starting_structure": "a calculated one from the Open Quantum Materials Database"}, "ground_state": {"method": "r²SCAN", "program": "dft", "energy_above_hull_meV_per_atom": 71, "magnetic_order": "none"}, "notes_on_the_results": {"notes": ["The least direct gap is only 0.73 eV in r²SCAN, whose gaps are usually too narrow, so the electronic permittivity and the figures that grow with it may be too large. In our tests r²SCAN's ε∞ was 7% above measurement in GaAs, but 29% in Cu₂O, whose band edge has d states.", "Of the 41.0 that the ions add to the mean permittivity, 9.60 comes from the vibration at 51 cm⁻¹ (kinetic energy 76% In and 16% Se), 9.10 from that at 97 cm⁻¹ (55% Se and 45% Hf) and 7.11 from that at 73 cm⁻¹ (34% Se, 32% Hf and 26% Cu). The lowest vibration that adds 0.1 or more is at 26 cm⁻¹ (77% In and 13% Hf), and adds 6.81. The polar vibrations' mean frequency, weighted by what each adds and taken over inverse squares, is 48 cm⁻¹.", "The lowest optical vibration's kinetic energy is 99% In, and the highest one's 97% S.", "The structure's symmetry forbids piezoelectricity."]}, "run_times": {"this_property": ["r²SCAN DFPT Γ-point phonons, permittivity and Born charges with their ground state (12 atoms, 144 k-points, 1,152-point k-mesh for the density and further k-points of its own for the field's response): 4.9 min on 16 vCPUs (Intel Xeon).", "r²SCAN DFPT Γ-point phonons with their ground state (12 atoms, 648 k-points): 6.5 min on 16 vCPUs (Intel Xeon).", "Together these used 3.0 vCPU-hours."]}}